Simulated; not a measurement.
{"formula": "Sr3SnS4", "space_group": "Pmmm", "property": "lattice thermal conductivity", "of": {"temperature_K": 300}, "method": {"name": "harmonic phonons by finite displacements in r²SCAN+rVV10", "program": "Our DFT code for the forces and phonopy 4.13 for the interpolation, with our own scripts for the force constants and sums", "known_error": "In our tests of r²SCAN, 11 of 136 crystals with a measured structure had an imaginary mode, and in 7 crystals whose lowest mode was at 20i to 73i cm⁻¹, VASP's lay within 9 cm⁻¹ of it."}, "notes": ["Wavevectors q are in the reciprocal axes of the conventional cell.", "The values leave out spin–orbit coupling.", "The remaining notes are on the crystal's structure and ground state.", "The gap in r²SCAN+rVV10 is typically 20 to 30% too narrow, by our tests."], "caution": "Some of these results are doubtful; see the notes after them.", "structure": {"cell": {"a": 4.224, "b": 5.961, "c": 8.456}, "sites": [["Sr", "1a", 0, 0, 0], ["Sr", "2t", 0.5, 0.5, 0.2527], ["Sn", "1c", 0, 0, 0.5], ["S", "1e", 0, 0.5, 0], ["S", "1g", 0, 0.5, 0.5], ["S", "2s", 0.5, 0, 0.253]], "relaxed_in": "r²SCAN+rVV10", "starting_structure": "a calculated one, made by putting other elements into a structure from the Materials Project or the Crystallography Open Database and relaxing it with the learned potential PET-OMat"}, "values": {"conductivity_W_per_m_K": null}, "ground_state": {"method": "r²SCAN+rVV10", "program": "our DFT code", "energy_above_hull_meV_per_atom": 40, "magnetic_order": "none"}, "notes_on_the_results": {"notes": ["No conductivity was calculated, since the Boltzmann equation needs every phonon to be real.", "There are imaginary modes at 6 of the 10 wavevectors that were calculated. The lowest calculated mode is 136i cm⁻¹ at q = (1/2, 0, 1/2). It has 82% of its kinetic energy on S and 18% on Sn, and moves the atoms mostly along b. S moves furthest. So the crystal would distort at 0 K, unless zero-point motion prevents it. Heat can make such a structure stable, which harmonic phonons can't show.", "The remaining notes are on the crystal's structure and ground state.", "Another structure of this formula, one from OQMD in space group Pmm2, lies 12 meV per atom below the crystal."]}, "run_times": {"this_property": ["Our DFT code, r²SCAN+rVV10 single point (8 atoms, 128 k-points): 23 s on 4 vCPUs (Intel Xeon).", "Our DFT code, r²SCAN+rVV10 single point, 56 runs: from 5 s (8 atoms, 128 k-points) to 64 s (32 atoms, 32 k-points) on 16 vCPUs, summing to 19 min.", "Our DFT code, r²SCAN DFPT permittivity and Born charges with their ground state (8 atoms, 80 k-points, 1,536-point k-mesh for the density and further k-points of its own for the field's response): 96 s on 16 vCPUs (AMD EPYC).", "phonopy, phonon spectrum and thermal properties from given force constants (8 atoms): 2 s on 4 vCPUs (AMD EPYC).", "phonopy, phonon density of states from given force constants (8 atoms): 2 s on 4 vCPUs (AMD EPYC).", "Together these used 5.4 vCPU-hours."]}}